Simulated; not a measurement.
{"formula": "V5P3N", "space_group": "P6_3/mcm", "property": "magnetic ordering temperature, exchange couplings and magnons", "method": {"name": "r²SCAN linear response, with a classical Monte Carlo", "program": "The DFT code and UppASD 6.0.2"}, "notes": ["The spins are turned slightly, with all the electrons free to relax, and the energy is mapped on E = −Σ J e·e over pairs of unit vectors, so a positive J favours parallel spins.", "The response is on a k-mesh of 640 points, with 192 empty bands and a smearing of 0.1 eV.", "The Curie–Weiss temperature is much rougher than an ordering temperature, and can have the wrong sign where couplings compete.", "A coupling's neighbours are the number of such pairs that an atom of its first site has, on average.", "An element's sites are numbered as they come in the structure."], "caution": "Some of these results are doubtful; see the notes after them.", "values": {"neel_temperature_K": 97, "mean_field_temperature_K": 129, "curie_weiss_temperature_K": 17, "model_keeps_the_order": true, "magnon_bandwidth_meV": 103, "fastest_magnon_speed_km_per_s": null, "mean_spins_with_what_they_induce_μB": {"V2": 0.78}, "chief_couplings": [{"pair": "V2–V2", "distance_Å": 2.73, "neighbours": 2, "spins": "parallel", "J_meV": 1.86}, {"pair": "V2–V2", "distance_Å": 2.98, "neighbours": 4, "spins": "opposed", "J_meV": -6.09}, {"pair": "V2–V2", "distance_Å": 4.05, "neighbours": 2, "spins": "opposed", "J_meV": 4.44}, {"pair": "V2–V2", "distance_Å": 4.47, "neighbours": 2, "spins": "opposed", "J_meV": 1.19}, {"pair": "V2–V2", "distance_Å": 4.67, "neighbours": 4, "spins": "parallel", "J_meV": 1.2}, {"pair": "V2–V2", "distance_Å": 5.76, "neighbours": 4, "spins": "parallel", "J_meV": 1.21}]}, "structure": {"cell": {"a": 6.836, "c": 5.068}, "sites": [["V", "4d", "1/3", "2/3", 0], ["V", "6g", 0.2306, 0, 0.25], ["P", "6g", 0.5951, 0, 0.25], ["N", "2b", 0, 0, 0]], "relaxed_in": "r²SCAN", "starting_structure": "a calculated one from the Materials Project"}, "ground_state": {"method": "r²SCAN", "program": "dft", "energy_above_hull_meV_per_atom": 95, "magnetic_order": "antiferromagnetic"}, "notes_on_the_results": {"notes": ["In this calculation it is a metal.", "All of one atom's couplings add up to: V2 +33.3 meV. In such a sum each counts as positive where it favours this order. The model fades them out between 7 and 14 Å, and each sum is of the faded ones, though the chief couplings are given whole. In the model, parallel spins lie 14 meV per spin above this order, with the structure held.", "In the model this order is stable against every small turn, so no spiral, canting or other order lies lower.", "Moments this small change their size as they turn, which the model leaves out, so the temperatures may be wrong by a factor of two or more. Couplings that oppose this order cancel 36% of those that favour it. The Monte Carlo's figure is sensitive to errors in that share.", "The magnons are from linear spin-wave theory without anisotropy. The higher magnons would be broadened by the electrons' spin flips.", "With all its spins parallel, the crystal lies 4.2 meV per spin above this order in r²SCAN, which is far less than in the model. The long magnons' speed rests on that energy, so the model's, 22 km/s, isn't given as a value.", "The remaining notes are on the crystal's structure and ground state.", "DFT often gives a metal weak moments that the real one lacks, so this one's may not be real."]}, "run_times": {"this_property": ["r²SCAN single point (18 atoms, 96 k-points, spin-polarised, light settings): 19 s on 4 vCPUs (AMD EPYC).", "r²SCAN single point with exchange couplings (18 atoms, 640 k-points, spin-polarised): 80 min on 16 vCPUs (AMD EPYC).", "UppASD, classical Heisenberg Monte Carlo temperature scan with the model's ground state and spin waves (6 spins and 1,002 couplings per cell, supercells of some thousands of spins): 44 s on 16 vCPUs (AMD EPYC).", "Together these used 22 vCPU-hours."]}}